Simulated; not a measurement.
{"material": "CoAl on InP(110)", "family": "semiconductors under one contact", "design": {"semiconductor": "InP", "face": "(110)", "contact": "CoAl"}, "name": "CoAl on InP(110)", "semiconductor": "InP", "semiconductor_face": "(110)", "contact": "CoAl", "contact_structure": "CsCl type", "contact_space_group": "Pm-3m", "spin": "none, so any magnetic order is left out", "terminating_element": null, "segregated_element": null, "method": "Periodic cells of alternating semiconductor and contact, each with two interfaces and its own orientation of the contact, which takes the strain. The learned potential PET-MAD chose each cell's endings and arrangement. Our DFT code then relaxed all but the semiconductor's middle in r²SCAN (PAW, 480 eV). A barrier joins r²SCAN's Fermi level to the bulk's HSE06 band edges through the electrostatic potential in that middle, with spin–orbit coupling in the valence edge. It and the interface energy are means of the cell's two interfaces. The interface energy is against the bulk semiconductor and the strained contact, whose strain energy is the learned potential's, at the chemical potentials given, which are in the middle of any range that is left free, and against the pure element for any added atoms. That with no reservoir has each cell at the potentials that favour it least, of those that the two crystals allow. A relaxation has settled once its forces are under 0.12 eV/Å and the next step promises under 0.03 eV, or once they are under 0.35 eV/Å and two steps have gained under 0.03 eV.", "check_against_measurements": {"summary": "The calculated electron barriers were compared with 84 published values, for cleanly laid metals and a few silicides on 16 semiconductors, and their difference between two semiconductors under one contact was 0.42 eV off (root mean square), or 0.38 eV without two partly finished cases. Diamond, SiC, GaN and ZnO were then set aside, as their barriers had been 0.6 to 1.2 eV off in separate checks of changing the contact, and on the other eleven it was 0.30 eV off, against 0.58 eV for predicting none, with barriers that were 0.16 eV too low on average, and nearly 0.4 eV on ZnS, ZnTe and CdTe. The difference between two contacts on one III–V crystal was worse than predicting none, and so was that between two nitrides or other such compounds on Si or Ge. On Ge, counting a later comparison, six of the seven contacts that were calculated under 0.35 eV measure 0.49 to 0.60. The ordered alloys, InAs, GaSb, AlSb, AlP, BP, BAs, BeTe, CdSe, the polar faces of CdS, compound contacts on any of these but Si and Ge, hole barriers, interface energies and the effect of changing the face are unchecked.", "properties": {"electron barrier": {"bar": "missed, with an error in a change of 0.42 eV, against a bar of 0.40 and 1.50 for predicting no change, once two partly finished cases are counted", "least_change_taken_as_resolved": "0.45 eV"}}, "failed": {"a barrier's change between two contacts on one III–V crystal": "an error in a change of 0.22 eV, against a bar of 0.40 and 0.17 for predicting no change", "a barrier's change between two nitrides or other such compounds on Si or Ge": "an error in a change of 0.36 eV, against a bar of 0.40 and 0.26 for predicting no change"}}, "notes": ["every interface is clean and at 0 K; the search lets the outer 3 to 4 Å of each crystal mix, which for a reactive metal can take up most or all of the contact, as that may be only 11 Å thick", "the search is short and can miss the lowest arrangement, and the barriers have no image lowering or band bending", "the k-mesh is shifted to leave out the zone's centre, so states at a band's very edge aren't sampled; a negative barrier means that the Fermi level lies in the band, and its size is rough", "VASP supplied the band edges' small steps from the k-mesh to the true extrema, and the spin–orbit shift"], "caution": "Some of these results are doubtful; see the notes after them.", "electron_barrier_eV": 0.32, "hole_barrier_eV": 1.02, "hse06_band_gap_eV": 1.34, "interface_energy_J_per_m2": 1.44, "interface_energy_with_no_reservoir_J_per_m2": 1.57, "values_are": "means over the cells", "cells_without_a_result": 0, "barrier_standard_error_eV": 0.07, "barrier_standard_error_is": "from the 0.14 eV by which such a contact's cells usually scatter", "chemical_potentials_against_the_elements_eV": {"In": -0.38, "P": -0.38, "Co": -0.54, "Al": -0.54}, "cells": [{"contact_face": "(100)", "contact_strains_percent": [4.5, -1.5], "area_angstrom2": 49.3, "formula": "Al30Co31In22P26", "electron_barrier_eV": 0.35, "hole_barrier_eV": 0.98, "interface_energy_J_per_m2": 1.32, "rough_electron_barriers_at_the_semiconductors_upper_and_lower_faces_from_the_field_in_its_middle_eV": [0.17, 0.53], "k_mesh": [4, 4, 1], "largest_force_eV_per_angstrom": 0.055, "relaxation_settled": true, "thickest_mixed_layer_angstrom": 1.3, "contact_atoms": 61, "contact_atoms_over_3.6_angstrom_from_the_semiconductors": 36, "structure_from_the_learned_potential": {"lattice_angstrom": [[0.0, 5.904, 0.0], [-8.349, 0.0, 0.0], [0.069, -0.885, 38.47]], "species": ["Al", "Al", "Al", "Al", "Al", "Al", "Co", "Co", "Co", "Co", "Co", "Co", "P", "Al", "Al", "Al", "Al", "Al", "P", "P", "P", "In", "In", "In", "In", "P", "P", "In", "In", "P", "P", "In", "In", "P", "P", "In", "In", "P", "P", "In", "In", "P", "P", "In", "In", "P", "P", "In", "In", "P", "P", "P", "P", "In", "In", "In", "In", "P", "P", "In", "Co", "In", "Al", "P", "P", "P", "P", "Co", "Co", "Co", "Co", "Co", "Co", "Al", "Al", "Al", "Al", "Al", "Al", "Co", "Co", "Co", "Co", "Co", "Co", "Al", "Al", "Al", "Al", "Al", "Al", "Co", "Co", "Co", "Co", "Co", "Co", "Al", "Al", "Al", "Al", "Al", "Al", "Co", "Co", "Co", "Co", "Co", "Co"], "cartesian_positions_angstrom": [[-6.252, 5.11, -14.893], [-6.253, 2.154, -14.818], [-3.458, 2.166, -14.794], [-0.697, 2.167, -14.794], [-3.459, 5.114, -14.791], [-0.696, 5.115, -14.791], [-4.905, 3.672, -13.408], [-7.598, 3.673, -13.408], [-4.89, 0.626, -13.398], [-7.612, 0.626, -13.398], [-2.076, 3.696, -13.33], [-2.077, 0.669, -13.275], [-6.252, 5.132, -12.271], [-0.59, 2.216, -12.065], [-3.561, 2.216, -12.067], [-6.251, 2.077, -11.996], [-0.552, 5.073, -11.817], [-3.604, 5.073, -11.815], [-2.076, 0.937, -10.745], [0.018, 4.412, -9.492], [-4.175, 4.413, -9.492], [-6.252, 2.842, -9.459], [-2.079, 3.069, -9.056], [-8.313, 5.874, -7.362], [-4.2, 5.874, -7.361], [-6.256, 1.475, -7.31], [-2.081, 1.396, -7.196], [-2.087, 2.952, -5.218], [-6.262, 2.952, -5.218], [-4.174, 4.428, -5.218], [0.0, 4.428, -5.218], [0.0, 0.0, -3.131], [-4.174, 0.0, -3.131], [-2.087, 1.476, -3.131], [-6.262, 1.476, -3.131], [-6.262, 2.952, -1.044], [-2.087, 2.952, -1.044], [0.0, 4.428, -1.044], [-4.174, 4.428, -1.044], [-4.174, 0.0, 1.044], [0.0, 0.0, 1.044], [-6.262, 1.476, 1.044], [-2.087, 1.476, 1.044], [-2.087, 2.952, 3.131], [-6.262, 2.952, 3.131], [-4.174, 4.428, 3.131], [0.0, 4.428, 3.131], [0.0, 0.0, 5.218], [-4.174, 0.0, 5.218], [-2.087, 1.476, 5.218], [-6.262, 1.476, 5.218], [-4.196, 4.396, 7.232], [-0.003, 4.43, 7.308], [-2.094, 2.928, 7.334], [-6.296, 2.938, 7.351], [-4.132, 0.026, 9.283], [-0.051, 0.025, 9.379], [-2.108, 1.554, 9.505], [-6.213, 1.489, 9.778], [-4.552, 3.562, 10.694], [-2.225, 2.416, 11.562], [-0.41, 4.311, 11.636], [-6.158, 1.312, 12.306], [-6.259, 4.224, 12.667], [-0.623, 1.412, 12.717], [-3.628, 1.287, 12.755], [-2.954, 4.172, 12.833], [-4.698, 5.506, 13.626], [-7.572, 5.791, 13.693], [-4.757, 2.92, 13.741], [-2.043, 5.892, 13.758], [-7.543, 2.727, 13.777], [-2.078, 2.575, 13.978], [-0.628, 4.25, 15.199], [-6.158, 1.276, 15.212], [-6.185, 4.257, 15.287], [-3.384, 4.243, 15.338], [-3.45, 1.24, 15.338], [-0.591, 1.258, 15.34], [-7.569, 5.7, 16.654], [-7.567, 2.764, 16.652], [-4.802, 2.748, 16.674], [-4.8, 5.708, 16.681], [-2.003, 2.755, 16.679], [-2.0, 5.694, 16.694], [-6.185, 4.227, 18.073], [-3.401, 4.224, 18.083], [-0.612, 4.225, 18.062], [-6.189, 1.28, 18.061], [-3.398, 1.28, 18.083], [-0.612, 1.281, 18.078], [-4.792, 2.749, 19.47], [-2.006, 2.755, 19.471], [-7.573, 2.752, 19.464], [-4.79, 5.706, 19.471], [-2.006, 5.702, 19.48], [-7.576, 5.704, 19.464], [-6.183, 4.229, 20.854], [-3.399, 4.228, 20.87], [-0.618, 4.228, 20.868], [-6.184, 1.275, 20.861], [-3.395, 1.277, 20.869], [-0.62, 1.278, 20.868], [-4.785, 2.745, 22.25], [-2.007, 2.755, 22.268], [-7.58, 2.745, 22.249], [-4.78, 5.708, 22.254], [-2.007, 5.705, 22.288], [-7.585, 5.708, 22.253]]}, "structure_relaxed_in_r2scan": {"lattice_angstrom": [[0.0, 5.904, 0.0], [-8.349, 0.0, 0.0], [0.074, -0.874, 38.466]], "species": ["Al", "Al", "Al", "Al", "Al", "Al", "Co", "Co", "Co", "Co", "Co", "Co", "P", "Al", "Al", "Al", "Al", "Al", "P", "P", "P", "In", "In", "In", "In", "P", "P", "In", "In", "P", "P", "In", "In", "P", "P", "In", "In", "P", "P", "In", "In", "P", "P", "In", "In", "P", "P", "In", "In", "P", "P", "P", "P", "In", "In", "In", "In", "P", "P", "In", "Co", "In", "Al", "P", "P", "P", "P", "Co", "Co", "Co", "Co", "Co", "Co", "Al", "Al", "Al", "Al", "Al", "Al", "Co", "Co", "Co", "Co", "Co", "Co", "Al", "Al", "Al", "Al", "Al", "Al", "Co", "Co", "Co", "Co", "Co", "Co", "Al", "Al", "Al", "Al", "Al", "Al", "Co", "Co", "Co", "Co", "Co", "Co"], "cartesian_positions_angstrom": [[-6.251, 5.1, -14.876], [-6.25, 2.146, -14.823], [-3.466, 2.164, -14.801], [-0.688, 2.164, -14.802], [-3.465, 5.104, -14.798], [-0.689, 5.104, -14.798], [-4.908, 3.664, -13.406], [-7.595, 3.664, -13.407], [-4.883, 0.616, -13.417], [-7.62, 0.617, -13.418], [-2.076, 3.698, -13.339], [-2.076, 0.662, -13.318], [-6.252, 5.134, -12.205], [-0.595, 2.211, -12.089], [-3.559, 2.21, -12.089], [-6.251, 2.041, -11.997], [-0.545, 5.071, -11.814], [-3.609, 5.071, -11.815], [-2.078, 0.94, -10.767], [0.021, 4.425, -9.494], [-4.182, 4.426, -9.496], [-6.255, 2.832, -9.477], [-2.08, 3.096, -9.037], [-8.311, 5.879, -7.361], [-4.204, 5.878, -7.362], [-6.258, 1.482, -7.309], [-2.084, 1.395, -7.2], [-2.087, 2.952, -5.218], [-6.262, 2.952, -5.218], [-4.174, 4.428, -5.218], [0.0, 4.428, -5.218], [0.0, 0.0, -3.131], [-4.174, 0.0, -3.131], [-2.087, 1.476, -3.131], [-6.262, 1.476, -3.131], [-6.262, 2.952, -1.044], [-2.087, 2.952, -1.044], [0.0, 4.428, -1.044], [-4.174, 4.428, -1.044], [-4.174, 0.0, 1.044], [0.0, 0.0, 1.044], [-6.262, 1.476, 1.044], [-2.087, 1.476, 1.044], [-2.087, 2.952, 3.131], [-6.262, 2.952, 3.131], [-4.174, 4.428, 3.131], [0.0, 4.428, 3.131], [0.0, 0.0, 5.218], [-4.174, 0.0, 5.218], [-2.087, 1.476, 5.218], [-6.262, 1.476, 5.218], [-4.194, 4.393, 7.228], [0.0, 4.441, 7.321], [-2.087, 2.93, 7.35], [-6.292, 2.929, 7.374], [-4.15, 0.04, 9.259], [-0.055, 0.031, 9.4], [-2.117, 1.552, 9.52], [-6.21, 1.504, 9.769], [-4.547, 3.568, 10.686], [-2.23, 2.399, 11.569], [-0.41, 4.312, 11.665], [-6.15, 1.305, 12.333], [-6.246, 4.221, 12.677], [-0.608, 1.409, 12.736], [-3.657, 1.293, 12.789], [-2.933, 4.181, 12.852], [-4.654, 5.45, 13.608], [-7.578, 5.784, 13.683], [-4.746, 2.936, 13.758], [-2.035, 5.921, 13.754], [-7.52, 2.735, 13.764], [-2.095, 2.556, 13.979], [-0.62, 4.255, 15.175], [-6.157, 1.275, 15.182], [-6.189, 4.264, 15.257], [-3.366, 4.241, 15.328], [-3.452, 1.234, 15.33], [-0.573, 1.268, 15.311], [-7.562, 5.703, 16.641], [-7.559, 2.769, 16.639], [-4.8, 2.757, 16.655], [-4.802, 5.704, 16.66], [-1.998, 2.746, 16.666], [-1.992, 5.706, 16.674], [-6.182, 4.229, 18.058], [-3.392, 4.228, 18.065], [-0.608, 4.227, 18.04], [-6.182, 1.283, 18.044], [-3.396, 1.281, 18.066], [-0.604, 1.284, 18.059], [-4.786, 2.754, 19.456], [-2.0, 2.756, 19.459], [-7.57, 2.756, 19.453], [-4.785, 5.707, 19.456], [-2.0, 5.708, 19.466], [-7.572, 5.707, 19.451], [-6.178, 4.232, 20.841], [-3.392, 4.231, 20.858], [-0.612, 4.231, 20.855], [-6.178, 1.279, 20.846], [-3.392, 1.28, 20.856], [-0.612, 1.28, 20.856], [-4.782, 2.752, 22.242], [-2.002, 2.756, 22.262], [-7.573, 2.753, 22.242], [-4.78, 5.71, 22.241], [-2.002, 5.709, 22.28], [-7.576, 5.71, 22.24]]}}, {"contact_face": "(110)", "contact_strains_percent": [-1.5, -1.5], "area_angstrom2": 98.6, "formula": "Al63Co64In48P49", "electron_barrier_eV": 0.22, "hole_barrier_eV": 1.11, "interface_energy_J_per_m2": 1.46, "rough_electron_barriers_at_the_semiconductors_upper_and_lower_faces_from_the_field_in_its_middle_eV": [0.3, 0.15], "k_mesh": [4, 2, 1], "largest_force_eV_per_angstrom": 0.09, "relaxation_settled": true, "thickest_mixed_layer_angstrom": 2.0, "contact_atoms": 127, "contact_atoms_over_3.6_angstrom_from_the_semiconductors": 86, "structure_from_the_learned_potential": {"lattice_angstrom": [[8.349, 0.0, 0.0], [0.0, 11.807, 0.0], [-1.752, 5.132, 39.168]], "species": ["Al", "Al", "Al", "Al", "Al", "Al", "Al", "Al", "Al", "Co", "Co", "Co", "Co", "Co", "Co", "Co", "Co", "Co", "P", "Co", "Co", "Al", "Co", "Co", "Al", "Al", "Al", "Al", "Co", "Co", "Co", "Al", "Co", "Al", "Co", "Al", "P", "P", "Al", "P", "In", "In", "In", "In", "P", "In", "In", "P", "In", "P", "In", "P", "In", "P", "P", "In", "In", "In", "P", "P", "In", "In", "In", "In", "P", "P", "P", "P", "In", "In", "In", "In", "P", "P", "P", "P", "In", "In", "In", "In", "P", "P", "P", "P", "In", "In", "In", "In", "P", "P", "P", "P", "In", "In", "In", "In", "P", "P", "P", "P", "In", "In", "In", "In", "P", "P", "P", "P", "P", "P", "In", "In", "In", "In", "P", "P", "P", "In", "P", "In", "P", "P", "In", "In", "In", "In", "In", "In", "Co", "P", "P", "P", "P", "P", "Al", "Co", "Co", "Co", "Co", "Al", "Al", "Al", "Co", "Co", "Co", "Al", "Al", "Al", "Co", "Al", "Co", "Al", "Co", "Co", "Co", "Co", "Co", "Co", "Co", "Co", "Co", "Al", "Al", "Al", "Al", "Al", "Al", "Al", "Al", "Al", "Al", "Al", "Al", "Al", "Al", "Al", "Al", "Al", "Al", "Co", "Co", "Co", "Co", "Co", "Co", "Co", "Co", "Co", "Al", "Al", "Al", "Al", "Al", "Al", "Al", "Al", "Al", "Co", "Co", "Co", "Co", "Co", "Co", "Co", "Co", "Co", "Al", "Al", "Al", "Al", "Al", "Al", "Al", "Al", "Al", "Co", "Co", "Co", "Co", "Co", "Co", "Co", "Co", "Co"], "cartesian_positions_angstrom": [[1.134, 9.069, -15.493], [4.911, 10.411, -15.481], [0.234, 11.71, -15.443], [5.813, 7.772, -15.432], [3.946, 1.226, -15.415], [7.65, 2.526, -15.406], [2.096, 6.471, -15.407], [3.023, 3.854, -15.4], [6.736, 5.147, -15.402], [1.628, 1.882, -15.429], [7.192, 9.733, -15.434], [8.112, 7.122, -15.422], [6.264, 0.56, -15.42], [0.704, 4.497, -15.406], [5.343, 3.18, -15.402], [2.585, 11.025, -15.413], [4.415, 5.822, -15.396], [3.493, 8.472, -15.373], [2.924, 9.738, -13.563], [0.773, 10.385, -13.539], [1.694, 7.848, -13.483], [2.083, 0.597, -13.47], [5.301, 9.092, -13.459], [4.347, 11.599, -13.442], [0.24, 5.834, -13.44], [4.917, 4.503, -13.416], [6.746, 11.034, -13.407], [1.15, 3.185, -13.395], [8.073, 1.213, -13.384], [6.276, 6.511, -13.378], [3.481, 2.598, -13.357], [5.739, 1.805, -13.35], [7.204, 3.785, -13.326], [3.946, 7.093, -13.326], [2.567, 5.149, -13.287], [7.714, 8.476, -13.285], [5.747, 7.848, -11.643], [7.608, 2.392, -11.57], [4.676, 10.274, -11.566], [3.091, 3.907, -11.544], [0.599, 11.612, -11.265], [1.852, 6.667, -11.166], [6.715, 5.222, -11.122], [3.549, 1.024, -11.112], [4.57, 4.574, -9.859], [1.362, 2.729, -9.799], [5.665, 2.215, -9.705], [0.38, 5.128, -9.586], [2.214, 8.696, -9.32], [4.269, 10.203, -9.282], [6.394, 8.749, -9.268], [0.123, 10.241, -9.216], [4.209, 5.761, -7.428], [2.034, 1.61, -7.425], [6.263, 1.472, -7.335], [4.118, 0.076, -7.269], [0.086, 5.946, -7.242], [0.025, 0.042, -7.243], [6.284, 7.274, -7.242], [2.208, 7.326, -7.188], [2.087, 2.952, -5.218], [2.087, 8.855, -5.218], [6.262, 2.952, -5.218], [6.262, 8.855, -5.218], [0.0, 10.331, -5.218], [0.0, 4.428, -5.218], [4.174, 10.331, -5.218], [4.174, 4.428, -5.218], [4.174, 5.904, -3.131], [4.174, 0.0, -3.131], [0.0, 5.904, -3.131], [0.0, 0.0, -3.131], [2.087, 1.476, -3.131], [2.087, 7.38, -3.131], [6.262, 1.476, -3.131], [6.262, 7.38, -3.131], [6.262, 8.855, -1.044], [6.262, 2.952, -1.044], [2.087, 8.855, -1.044], [2.087, 2.952, -1.044], [4.174, 4.428, -1.044], [4.174, 10.331, -1.044], [0.0, 4.428, -1.044], [0.0, 10.331, -1.044], [0.0, 0.0, 1.044], [0.0, 5.904, 1.044], [4.174, 0.0, 1.044], [4.174, 5.904, 1.044], [6.262, 7.38, 1.044], [6.262, 1.476, 1.044], [2.087, 7.38, 1.044], [2.087, 1.476, 1.044], [2.087, 2.952, 3.131], [2.087, 8.855, 3.131], [6.262, 2.952, 3.131], [6.262, 8.855, 3.131], [0.0, 10.331, 3.131], [0.0, 4.428, 3.131], [4.174, 10.331, 3.131], [4.174, 4.428, 3.131], [4.174, 5.904, 5.218], [4.174, 0.0, 5.218], [0.0, 5.904, 5.218], [0.0, 0.0, 5.218], [2.087, 1.476, 5.218], [2.087, 7.38, 5.218], [6.262, 1.476, 5.218], [6.262, 7.38, 5.218], [4.151, 4.371, 7.236], [8.293, 10.238, 7.232], [2.088, 8.893, 7.246], [6.157, 8.875, 7.258], [6.311, 2.999, 7.284], [2.075, 2.895, 7.376], [4.158, 10.397, 7.373], [0.047, 4.468, 7.397], [6.069, 7.213, 9.188], [0.092, 11.74, 9.221], [1.954, 7.512, 9.345], [3.943, 5.754, 9.371], [6.467, 1.537, 9.366], [2.122, 1.424, 9.503], [4.338, 0.073, 9.519], [8.259, 5.896, 9.567], [3.148, 3.861, 11.329], [7.699, 2.513, 11.39], [1.915, 9.06, 11.434], [5.894, 7.881, 11.531], [1.82, 1.652, 11.768], [4.465, 10.175, 11.836], [0.591, 11.577, 11.865], [7.035, 5.095, 11.896], [3.958, 1.101, 12.02], [2.116, 6.276, 12.12], [6.852, 10.941, 13.615], [8.24, 1.076, 13.615], [6.371, 6.348, 13.642], [0.802, 10.281, 13.658], [4.547, 11.548, 13.656], [5.91, 1.761, 13.666], [1.262, 3.101, 13.687], [4.954, 4.394, 13.692], [7.257, 3.762, 13.688], [5.46, 9.014, 13.699], [3.579, 2.442, 13.704], [0.33, 5.694, 13.709], [7.791, 8.326, 13.726], [4.068, 7.01, 13.739], [1.742, 7.649, 13.759], [2.227, 0.404, 13.772], [2.664, 5.074, 13.823], [3.119, 9.613, 13.832], [6.378, 0.444, 15.682], [5.441, 3.066, 15.704], [7.298, 9.634, 15.711], [8.225, 7.007, 15.73], [0.801, 4.379, 15.728], [1.732, 1.758, 15.736], [4.524, 5.697, 15.744], [3.593, 8.316, 15.762], [2.663, 10.942, 15.758], [0.34, 11.597, 15.703], [7.765, 2.412, 15.699], [5.911, 7.664, 15.723], [6.83, 5.043, 15.721], [4.058, 1.101, 15.726], [4.99, 10.284, 15.742], [1.261, 8.979, 15.758], [3.123, 3.721, 15.767], [2.195, 6.357, 15.78], [6.837, 10.943, 17.72], [3.126, 9.63, 17.751], [7.76, 8.322, 17.732], [5.911, 1.755, 17.713], [2.195, 0.448, 17.737], [4.984, 4.38, 17.73], [1.265, 3.068, 17.732], [4.057, 7.005, 17.748], [0.337, 5.692, 17.734], [4.52, 11.598, 17.736], [0.803, 10.289, 17.74], [5.446, 8.975, 17.742], [3.593, 2.411, 17.74], [8.225, 1.1, 17.722], [2.662, 5.037, 17.756], [7.297, 3.722, 17.726], [1.732, 7.664, 17.758], [6.374, 6.352, 17.736], [4.981, 10.284, 19.743], [1.267, 8.978, 19.749], [5.908, 7.663, 19.742], [4.055, 1.097, 19.735], [0.341, 11.595, 19.735], [3.126, 3.723, 19.738], [7.763, 2.41, 19.724], [2.195, 6.353, 19.746], [6.835, 5.039, 19.73], [2.662, 10.941, 19.747], [7.299, 9.632, 19.741], [3.588, 8.32, 19.752], [1.735, 1.754, 19.736], [6.374, 0.443, 19.73], [0.805, 4.382, 19.735], [5.446, 3.067, 19.729], [8.226, 7.009, 19.741], [4.517, 5.694, 19.743], [3.124, 9.63, 21.762], [7.762, 8.323, 21.747], [4.052, 7.007, 21.753], [2.196, 0.446, 21.752], [6.833, 10.941, 21.751], [1.272, 3.065, 21.73], [5.905, 1.752, 21.729], [0.342, 5.695, 21.74], [4.986, 4.381, 21.735], [0.806, 10.29, 21.754], [5.443, 8.973, 21.75], [1.732, 7.665, 21.749], [8.231, 1.095, 21.728], [4.514, 11.593, 21.74], [7.304, 3.727, 21.718], [3.589, 2.406, 21.727], [6.374, 6.352, 21.74], [2.659, 5.041, 21.732]]}, "structure_relaxed_in_r2scan": {"lattice_angstrom": [[8.349, 0.0, 0.0], [0.0, 11.807, 0.0], [-1.76, 5.133, 39.194]], "species": ["Al", "Al", "Al", "Al", "Al", "Al", "Al", "Al", "Al", "Co", "Co", "Co", "Co", "Co", "Co", "Co", "Co", "Co", "P", "Co", "Co", "Al", "Co", "Co", "Al", "Al", "Al", "Al", "Co", "Co", "Co", "Al", "Co", "Al", "Co", "Al", "P", "P", "Al", "P", "In", "In", "In", "In", "P", "In", "In", "P", "In", "P", "In", "P", "In", "P", "P", "In", "In", "In", "P", "P", "In", "In", "In", "In", "P", "P", "P", "P", "In", "In", "In", "In", "P", "P", "P", "P", "In", "In", "In", "In", "P", "P", "P", "P", "In", "In", "In", "In", "P", "P", "P", "P", "In", "In", "In", "In", "P", "P", "P", "P", "In", "In", "In", "In", "P", "P", "P", "P", "P", "P", "In", "In", "In", "In", "P", "P", "P", "In", "P", "In", "P", "P", "In", "In", "In", "In", "In", "In", "Co", "P", "P", "P", "P", "P", "Al", "Co", "Co", "Co", "Co", "Al", "Al", "Al", "Co", "Co", "Co", "Al", "Al", "Al", "Co", "Al", "Co", "Al", "Co", "Co", "Co", "Co", "Co", "Co", "Co", "Co", "Co", "Al", "Al", "Al", "Al", "Al", "Al", "Al", "Al", "Al", "Al", "Al", "Al", "Al", "Al", "Al", "Al", "Al", "Al", "Co", "Co", "Co", "Co", "Co", "Co", "Co", "Co", "Co", "Al", "Al", "Al", "Al", "Al", "Al", "Al", "Al", "Al", "Co", "Co", "Co", "Co", "Co", "Co", "Co", "Co", "Co", "Al", "Al", "Al", "Al", "Al", "Al", "Al", "Al", "Al", "Co", "Co", "Co", "Co", "Co", "Co", "Co", "Co", "Co"], "cartesian_positions_angstrom": [[1.14, 9.065, -15.5], [4.916, 10.402, -15.482], [0.236, 11.708, -15.439], [5.822, 7.765, -15.43], [3.953, 1.223, -15.41], [7.654, 2.523, -15.399], [2.101, 6.467, -15.403], [3.029, 3.851, -15.396], [6.741, 5.148, -15.389], [1.634, 1.88, -15.429], [7.203, 9.727, -15.444], [8.124, 7.122, -15.428], [6.263, 0.554, -15.428], [0.714, 4.492, -15.402], [5.345, 3.178, -15.405], [2.588, 11.026, -15.428], [4.413, 5.82, -15.405], [3.493, 8.462, -15.391], [2.931, 9.736, -13.6], [0.779, 10.37, -13.549], [1.699, 7.861, -13.494], [2.088, 0.588, -13.472], [5.288, 9.088, -13.466], [4.353, 11.583, -13.441], [0.242, 5.839, -13.438], [4.913, 4.502, -13.418], [6.749, 11.023, -13.421], [1.146, 3.18, -13.377], [8.084, 1.204, -13.383], [6.276, 6.508, -13.37], [3.472, 2.599, -13.35], [5.75, 1.802, -13.36], [7.203, 3.77, -13.32], [3.944, 7.084, -13.325], [2.56, 5.131, -13.294], [7.712, 8.462, -13.274], [5.662, 7.83, -11.632], [7.639, 2.375, -11.555], [4.653, 10.241, -11.569], [3.085, 3.89, -11.543], [0.663, 11.557, -11.278], [1.869, 6.687, -11.169], [6.711, 5.205, -11.128], [3.541, 1.002, -11.104], [4.571, 4.572, -9.86], [1.353, 2.789, -9.787], [5.65, 2.211, -9.709], [0.363, 5.176, -9.595], [2.213, 8.687, -9.306], [4.274, 10.199, -9.28], [6.411, 8.737, -9.3], [0.125, 10.238, -9.223], [4.208, 5.764, -7.434], [2.035, 1.625, -7.438], [6.269, 1.481, -7.333], [4.124, 0.077, -7.281], [0.068, 5.966, -7.234], [0.032, 0.042, -7.254], [6.268, 7.291, -7.245], [2.201, 7.319, -7.174], [2.087, 2.952, -5.218], [2.087, 8.855, -5.218], [6.262, 2.952, -5.218], [6.262, 8.855, -5.218], [0.0, 10.331, -5.218], [0.0, 4.428, -5.218], [4.174, 10.331, -5.218], [4.174, 4.428, -5.218], [4.174, 5.904, -3.131], [4.174, 0.0, -3.131], [0.0, 5.904, -3.131], [0.0, 0.0, -3.131], [2.087, 1.476, -3.131], [2.087, 7.38, -3.131], [6.262, 1.476, -3.131], [6.262, 7.38, -3.131], [6.262, 8.855, -1.044], [6.262, 2.952, -1.044], [2.087, 8.855, -1.044], [2.087, 2.952, -1.044], [4.174, 4.428, -1.044], [4.174, 10.331, -1.044], [0.0, 4.428, -1.044], [0.0, 10.331, -1.044], [0.0, 0.0, 1.044], [0.0, 5.904, 1.044], [4.174, 0.0, 1.044], [4.174, 5.904, 1.044], [6.262, 7.38, 1.044], [6.262, 1.476, 1.044], [2.087, 7.38, 1.044], [2.087, 1.476, 1.044], [2.087, 2.952, 3.131], [2.087, 8.855, 3.131], [6.262, 2.952, 3.131], [6.262, 8.855, 3.131], [0.0, 10.331, 3.131], [0.0, 4.428, 3.131], [4.174, 10.331, 3.131], [4.174, 4.428, 3.131], [4.174, 5.904, 5.218], [4.174, 0.0, 5.218], [0.0, 5.904, 5.218], [0.0, 0.0, 5.218], [2.087, 1.476, 5.218], [2.087, 7.38, 5.218], [6.262, 1.476, 5.218], [6.262, 7.38, 5.218], [4.172, 4.373, 7.223], [8.307, 10.24, 7.221], [2.114, 8.916, 7.233], [6.169, 8.871, 7.272], [6.339, 3.009, 7.284], [2.082, 2.906, 7.372], [4.179, 10.42, 7.375], [0.064, 4.492, 7.397], [6.139, 7.207, 9.214], [0.103, 11.76, 9.203], [2.043, 7.538, 9.322], [4.0, 5.712, 9.387], [6.488, 1.554, 9.369], [2.128, 1.444, 9.494], [4.349, 0.125, 9.509], [8.361, 5.919, 9.594], [3.134, 3.851, 11.352], [7.756, 2.543, 11.382], [1.953, 9.029, 11.434], [5.94, 7.885, 11.55], [1.817, 1.648, 11.758], [4.505, 10.192, 11.855], [0.582, 11.585, 11.872], [6.995, 5.09, 11.925], [3.94, 1.056, 12.005], [1.927, 6.201, 12.07], [6.839, 10.924, 13.616], [8.225, 1.063, 13.619], [6.343, 6.331, 13.655], [0.793, 10.284, 13.649], [4.535, 11.537, 13.653], [5.896, 1.75, 13.654], [1.254, 3.09, 13.687], [4.939, 4.394, 13.681], [7.233, 3.75, 13.687], [5.458, 8.983, 13.712], [3.581, 2.438, 13.69], [0.301, 5.682, 13.744], [7.79, 8.319, 13.752], [4.041, 6.998, 13.747], [1.742, 7.629, 13.732], [2.216, 0.406, 13.75], [2.646, 5.072, 13.797], [3.119, 9.599, 13.825], [6.374, 0.438, 15.679], [5.431, 3.06, 15.698], [7.296, 9.632, 15.724], [8.217, 6.998, 15.747], [0.793, 4.372, 15.74], [1.723, 1.748, 15.728], [4.515, 5.687, 15.749], [3.582, 8.309, 15.764], [2.657, 10.94, 15.749], [0.336, 11.589, 15.7], [7.758, 2.406, 15.692], [5.906, 7.657, 15.724], [6.822, 5.034, 15.729], [4.05, 1.097, 15.72], [4.986, 10.275, 15.741], [1.258, 8.97, 15.741], [3.114, 3.716, 15.744], [2.185, 6.348, 15.769], [6.833, 10.941, 17.728], [3.121, 9.627, 17.754], [7.756, 8.317, 17.742], [5.907, 1.751, 17.717], [2.19, 0.444, 17.74], [4.979, 4.374, 17.736], [1.261, 3.061, 17.735], [4.051, 7.0, 17.755], [0.333, 5.686, 17.745], [4.515, 11.594, 17.732], [0.8, 10.283, 17.736], [5.441, 8.97, 17.746], [3.588, 2.408, 17.736], [8.219, 1.095, 17.721], [2.656, 5.032, 17.753], [7.291, 3.715, 17.728], [1.727, 7.66, 17.759], [6.366, 6.348, 17.744], [4.978, 10.282, 19.754], [1.264, 8.975, 19.759], [5.904, 7.661, 19.757], [4.052, 1.094, 19.743], [0.338, 11.592, 19.743], [3.123, 3.72, 19.745], [7.759, 2.406, 19.734], [2.192, 6.35, 19.756], [6.831, 5.035, 19.741], [2.658, 10.936, 19.755], [7.296, 9.628, 19.753], [3.585, 8.317, 19.763], [1.732, 1.75, 19.744], [6.369, 0.438, 19.74], [0.802, 4.378, 19.745], [5.442, 3.064, 19.741], [8.222, 7.006, 19.754], [4.513, 5.692, 19.756], [3.122, 9.629, 21.779], [7.758, 8.321, 21.766], [4.049, 7.006, 21.769], [2.196, 0.442, 21.764], [6.83, 10.939, 21.77], [1.27, 3.062, 21.74], [5.901, 1.748, 21.742], [0.34, 5.693, 21.755], [4.981, 4.376, 21.752], [0.802, 10.286, 21.775], [5.442, 8.972, 21.777], [1.727, 7.663, 21.771], [8.23, 1.092, 21.746], [4.511, 11.588, 21.761], [7.301, 3.726, 21.738], [3.585, 2.403, 21.746], [6.37, 6.351, 21.764], [2.655, 5.038, 21.752]]}}, {"contact_face": "(210)", "contact_strains_percent": [4.5, -0.9], "area_angstrom2": 73.9, "formula": "Al36Co38In39P39", "electron_barrier_eV": 0.39, "hole_barrier_eV": 0.94, "interface_energy_J_per_m2": 1.48, "k_mesh": [4, 2, 1], "largest_force_eV_per_angstrom": 0.067, "relaxation_settled": true, "thickest_mixed_layer_angstrom": 0.7, "contact_atoms": 74, "contact_atoms_over_3.6_angstrom_from_the_semiconductors": 44, "structure_from_the_learned_potential": {"lattice_angstrom": [[0.0, 5.904, 0.0], [-12.523, 0.0, 0.0], [-1.018, 2.425, 38.227]], "species": ["Al", "Al", "Al", "Al", "Co", "Co", "Co", "Co", "Al", "Al", "Al", "Al", "Co", "Co", "Co", "Co", "Al", "Al", "Al", "Al", "Co", "Co", "P", "P", "In", "In", "P", "Co", "P", "P", "In", "P", "In", "In", "In", "P", "In", "P", "In", "P", "In", "P", "In", "In", "In", "P", "P", "P", "In", "In", "In", "P", "P", "P", "In", "In", "In", "P", "P", "P", "In", "In", "In", "P", "P", "P", "In", "In", "In", "P", "P", "P", "In", "In", "In", "P", "P", "P", "P", "In", "P", "In", "P", "In", "P", "In", "In", "P", "In", "P", "P", "In", "P", "In", "In", "In", "P", "In", "In", "P", "P", "Co", "Co", "Co", "Al", "Al", "Al", "Al", "Co", "Co", "Co", "Co", "Al", "Al", "Al", "Al", "Co", "Co", "Co", "Co", "Al", "Al", "Al", "Al", "Co", "Co", "Co", "Co", "Al", "Al", "Al", "Al", "Co", "Co", "Co", "Co", "Al", "Al", "Al", "Al", "Co", "Co", "Co", "Co", "Al", "Al", "Al", "Al", "Co", "Co", "Co", "Co"], "cartesian_positions_angstrom": [[-5.916, 2.611, -15.785], [-12.165, 2.606, -15.779], [-12.161, 5.552, -15.767], [-5.907, 5.549, -15.759], [-1.502, 1.129, -15.174], [-7.805, 1.115, -15.162], [-7.803, 4.115, -15.15], [-1.517, 4.089, -15.139], [-9.672, 2.599, -14.57], [-3.374, 2.583, -14.521], [-3.405, 5.568, -14.455], [-9.692, 5.557, -14.478], [-5.335, 1.171, -13.91], [-5.249, 4.024, -13.852], [-11.584, 4.036, -13.82], [-11.56, 1.157, -13.816], [-7.238, 2.693, -13.358], [-0.942, 2.622, -13.298], [-0.958, 5.584, -13.294], [-7.194, 5.553, -13.238], [-9.169, 3.956, -12.602], [-9.087, 1.244, -12.562], [-4.765, 2.521, -12.288], [-10.939, 2.559, -12.187], [-11.108, 5.526, -11.627], [-4.724, 5.356, -11.568], [-2.554, 2.185, -11.588], [-6.519, 1.372, -11.567], [-2.206, 0.094, -11.315], [-8.278, 2.654, -10.976], [-8.143, 5.463, -10.422], [-12.312, 4.561, -9.452], [-10.512, 2.712, -9.438], [-5.964, 2.387, -9.35], [-2.088, 3.263, -9.304], [-4.407, 4.356, -9.176], [-8.38, 5.698, -7.49], [-2.06, 1.518, -7.367], [-12.502, 5.926, -7.3], [-10.379, 1.408, -7.262], [-4.176, 0.049, -7.233], [-6.355, 1.341, -7.133], [-10.436, 2.952, -5.218], [-6.262, 2.952, -5.218], [-2.087, 2.952, -5.218], [0.0, 4.428, -5.218], [-8.349, 4.428, -5.218], [-4.174, 4.428, -5.218], [-8.349, 0.0, -3.131], [-4.174, 0.0, -3.131], [0.0, 0.0, -3.131], [-10.436, 1.476, -3.131], [-6.262, 1.476, -3.131], [-2.087, 1.476, -3.131], [-6.262, 2.952, -1.044], [-2.087, 2.952, -1.044], [-10.436, 2.952, -1.044], [-8.349, 4.428, -1.044], [-4.174, 4.428, -1.044], [0.0, 4.428, -1.044], [-4.174, 0.0, 1.044], [0.0, 0.0, 1.044], [-8.349, 0.0, 1.044], [-6.262, 1.476, 1.044], [-2.087, 1.476, 1.044], [-10.436, 1.476, 1.044], [-2.087, 2.952, 3.131], [-10.436, 2.952, 3.131], [-6.262, 2.952, 3.131], [-4.174, 4.428, 3.131], [0.0, 4.428, 3.131], [-8.349, 4.428, 3.131], [0.0, 0.0, 5.218], [-8.349, 0.0, 5.218], [-4.174, 0.0, 5.218], [-2.087, 1.476, 5.218], [-10.436, 1.476, 5.218], [-6.262, 1.476, 5.218], [-4.138, 4.382, 7.26], [-6.274, 2.982, 7.269], [-0.03, 4.42, 7.289], [-10.449, 2.969, 7.301], [-8.366, 4.421, 7.331], [-2.078, 2.891, 7.376], [-6.282, 1.278, 9.161], [-4.081, 0.014, 9.272], [-0.057, 0.099, 9.29], [-10.423, 1.432, 9.342], [-8.407, 5.757, 9.509], [-2.107, 1.6, 9.63], [-12.447, 4.412, 11.247], [-5.951, 2.509, 11.291], [-4.276, 4.428, 11.316], [-10.679, 2.546, 11.616], [-2.108, 3.136, 11.993], [-8.308, 5.117, 12.28], [-8.242, 2.244, 12.644], [-5.46, 5.118, 13.44], [-12.01, 5.232, 13.547], [-5.636, 2.107, 13.928], [-11.968, 2.104, 13.946], [-7.458, 0.779, 14.281], [-7.45, 3.479, 14.342], [-1.192, 3.367, 14.411], [-3.093, 2.086, 14.894], [-9.405, 2.126, 14.946], [-9.386, 5.052, 14.961], [-3.048, 4.965, 14.974], [-4.967, 0.657, 15.52], [-5.046, 3.512, 15.572], [-11.253, 0.682, 15.562], [-11.31, 3.519, 15.563], [-6.897, 5.063, 16.187], [-0.663, 5.038, 16.181], [-0.692, 1.998, 16.241], [-6.926, 2.087, 16.279], [-8.792, 0.614, 16.823], [-8.801, 3.584, 16.826], [-2.566, 0.588, 16.85], [-2.537, 3.536, 16.848], [-4.417, 5.026, 17.455], [-10.68, 5.038, 17.446], [-4.411, 2.083, 17.468], [-10.673, 2.094, 17.468], [-6.291, 3.571, 18.098], [-0.033, 3.556, 18.082], [-6.285, 0.602, 18.093], [-0.037, 0.59, 18.07], [-8.172, 5.041, 18.704], [-1.915, 5.025, 18.707], [-8.176, 2.088, 18.71], [-1.916, 2.073, 18.715], [-3.794, 3.554, 19.341], [-10.051, 3.563, 19.332], [-3.799, 0.6, 19.344], [-10.054, 0.605, 19.33], [-5.667, 5.034, 19.974], [-11.934, 5.028, 19.953], [-5.67, 2.081, 19.969], [-11.937, 2.08, 19.947], [-1.283, 3.552, 20.571], [-7.551, 3.556, 20.58], [-1.282, 0.601, 20.572], [-7.552, 0.61, 20.584], [-3.162, 5.034, 21.203], [-9.431, 5.034, 21.203], [-3.165, 2.075, 21.208], [-9.437, 2.086, 21.201], [-11.314, 3.546, 21.828], [-5.044, 3.547, 21.851], [-11.312, 0.611, 21.828], [-5.04, 0.607, 21.853]]}, "structure_relaxed_in_r2scan": {"lattice_angstrom": [[0.0, 5.904, 0.0], [-12.523, 0.0, 0.0], [-1.025, 2.415, 38.215]], "species": ["Al", "Al", "Al", "Al", "Co", "Co", "Co", "Co", "Al", "Al", "Al", "Al", "Co", "Co", "Co", "Co", "Al", "Al", "Al", "Al", "Co", "Co", "P", "P", "In", "In", "P", "Co", "P", "P", "In", "P", "In", "In", "In", "P", "In", "P", "In", "P", "In", "P", "In", "In", "In", "P", "P", "P", "In", "In", "In", "P", "P", "P", "In", "In", "In", "P", "P", "P", "In", "In", "In", "P", "P", "P", "In", "In", "In", "P", "P", "P", "In", "In", "In", "P", "P", "P", "P", "In", "P", "In", "P", "In", "P", "In", "In", "P", "In", "P", "P", "In", "P", "In", "In", "In", "P", "In", "In", "P", "P", "Co", "Co", "Co", "Al", "Al", "Al", "Al", "Co", "Co", "Co", "Co", "Al", "Al", "Al", "Al", "Co", "Co", "Co", "Co", "Al", "Al", "Al", "Al", "Co", "Co", "Co", "Co", "Al", "Al", "Al", "Al", "Co", "Co", "Co", "Co", "Al", "Al", "Al", "Al", "Co", "Co", "Co", "Co", "Al", "Al", "Al", "Al", "Co", "Co", "Co", "Co"], "cartesian_positions_angstrom": [[-5.921, 2.626, -15.775], [-12.172, 2.611, -15.77], [-12.166, 5.556, -15.757], [-5.912, 5.56, -15.743], [-1.521, 1.136, -15.176], [-7.815, 1.13, -15.161], [-7.813, 4.118, -15.147], [-1.534, 4.091, -15.145], [-9.684, 2.606, -14.548], [-3.389, 2.596, -14.5], [-3.419, 5.577, -14.414], [-9.696, 5.566, -14.463], [-5.348, 1.2, -13.936], [-5.268, 4.042, -13.865], [-11.602, 4.052, -13.84], [-11.567, 1.164, -13.821], [-7.242, 2.704, -13.33], [-0.935, 2.62, -13.299], [-0.946, 5.581, -13.306], [-7.201, 5.567, -13.234], [-9.19, 3.961, -12.615], [-9.1, 1.246, -12.576], [-4.794, 2.538, -12.292], [-10.943, 2.563, -12.18], [-11.082, 5.522, -11.622], [-4.793, 5.343, -11.528], [-2.548, 2.193, -11.587], [-6.527, 1.359, -11.574], [-2.251, 0.089, -11.371], [-8.266, 2.676, -10.966], [-8.094, 5.456, -10.437], [-12.273, 4.552, -9.446], [-10.483, 2.69, -9.449], [-5.973, 2.374, -9.351], [-2.037, 3.256, -9.302], [-4.372, 4.318, -9.183], [-8.388, 5.671, -7.515], [-2.06, 1.515, -7.363], [-12.488, 5.934, -7.296], [-10.368, 1.418, -7.259], [-4.185, 0.044, -7.246], [-6.369, 1.33, -7.133], [-10.436, 2.952, -5.218], [-6.262, 2.952, -5.218], [-2.087, 2.952, -5.218], [0.0, 4.428, -5.218], [-8.349, 4.428, -5.218], [-4.174, 4.428, -5.218], [-8.349, 0.0, -3.131], [-4.174, 0.0, -3.131], [0.0, 0.0, -3.131], [-10.436, 1.476, -3.131], [-6.262, 1.476, -3.131], [-2.087, 1.476, -3.131], [-6.262, 2.952, -1.044], [-2.087, 2.952, -1.044], [-10.436, 2.952, -1.044], [-8.349, 4.428, -1.044], [-4.174, 4.428, -1.044], [0.0, 4.428, -1.044], [-4.174, 0.0, 1.044], [0.0, 0.0, 1.044], [-8.349, 0.0, 1.044], [-6.262, 1.476, 1.044], [-2.087, 1.476, 1.044], [-10.436, 1.476, 1.044], [-2.087, 2.952, 3.131], [-10.436, 2.952, 3.131], [-6.262, 2.952, 3.131], [-4.174, 4.428, 3.131], [0.0, 4.428, 3.131], [-8.349, 4.428, 3.131], [0.0, 0.0, 5.218], [-8.349, 0.0, 5.218], [-4.174, 0.0, 5.218], [-2.087, 1.476, 5.218], [-10.436, 1.476, 5.218], [-6.262, 1.476, 5.218], [-4.132, 4.39, 7.266], [-6.267, 2.986, 7.272], [-0.028, 4.423, 7.284], [-10.44, 2.975, 7.298], [-8.359, 4.431, 7.334], [-2.074, 2.889, 7.382], [-6.272, 1.295, 9.174], [-4.07, 0.03, 9.275], [-0.045, 0.112, 9.273], [-10.41, 1.444, 9.343], [-8.395, 5.765, 9.527], [-2.093, 1.607, 9.635], [-12.407, 4.436, 11.241], [-5.935, 2.512, 11.31], [-4.275, 4.448, 11.335], [-10.681, 2.547, 11.616], [-2.07, 3.178, 12.002], [-8.301, 5.104, 12.299], [-8.253, 2.215, 12.635], [-5.463, 5.119, 13.457], [-12.087, 5.249, 13.565], [-5.654, 2.106, 13.93], [-11.968, 2.104, 13.935], [-7.438, 0.748, 14.291], [-7.433, 3.485, 14.354], [-1.188, 3.38, 14.425], [-3.086, 2.09, 14.922], [-9.4, 2.118, 14.924], [-9.394, 5.049, 14.949], [-3.024, 4.957, 14.973], [-4.951, 0.659, 15.531], [-5.026, 3.514, 15.577], [-11.24, 0.678, 15.56], [-11.311, 3.508, 15.562], [-6.893, 5.058, 16.178], [-0.658, 5.028, 16.186], [-0.682, 1.99, 16.228], [-6.919, 2.082, 16.26], [-8.79, 0.614, 16.827], [-8.804, 3.572, 16.825], [-2.56, 0.59, 16.86], [-2.541, 3.52, 16.873], [-4.416, 5.025, 17.449], [-10.687, 5.033, 17.431], [-4.415, 2.078, 17.47], [-10.68, 2.088, 17.456], [-6.299, 3.566, 18.094], [-0.041, 3.55, 18.08], [-6.292, 0.603, 18.091], [-0.043, 0.586, 18.077], [-8.177, 5.037, 18.695], [-1.923, 5.023, 18.705], [-8.18, 2.086, 18.706], [-1.92, 2.066, 18.72], [-3.802, 3.553, 19.345], [-10.058, 3.559, 19.324], [-3.808, 0.598, 19.352], [-10.058, 0.603, 19.322], [-5.673, 5.031, 19.97], [-11.94, 5.025, 19.947], [-5.676, 2.08, 19.969], [-11.941, 2.075, 19.946], [-1.288, 3.548, 20.569], [-7.559, 3.556, 20.578], [-1.289, 0.597, 20.569], [-7.561, 0.608, 20.583], [-3.173, 5.03, 21.2], [-9.442, 5.032, 21.197], [-3.175, 2.074, 21.209], [-9.447, 2.084, 21.2], [-11.324, 3.547, 21.825], [-5.056, 3.546, 21.848], [-11.319, 0.605, 21.824], [-5.048, 0.608, 21.853]]}}, {"contact_face": "(100)", "contact_strains_percent": [4.5, -1.5], "area_angstrom2": 98.6, "formula": "Al60Co60In57P57", "electron_barrier_eV": 0.32, "hole_barrier_eV": 1.02, "interface_energy_J_per_m2": 1.48, "rough_electron_barriers_at_the_semiconductors_upper_and_lower_faces_from_the_field_in_its_middle_eV": [0.2, 0.43], "k_mesh": [4, 2, 1], "largest_force_eV_per_angstrom": 0.082, "relaxation_settled": true, "thickest_mixed_layer_angstrom": 0.0, "contact_atoms": 120, "contact_atoms_over_3.6_angstrom_from_the_semiconductors": 86, "structure_from_the_learned_potential": {"lattice_angstrom": [[8.349, 0.0, 0.0], [0.0, 11.807, 0.0], [-0.891, -4.676, 44.076]], "species": ["Co", "Co", "Co", "Co", "Co", "Co", "Co", "Co", "Co", "Co", "Co", "Co", "Al", "Al", "Al", "Al", "Al", "Al", "Al", "Al", "Al", "Al", "Al", "Al", "Co", "Co", "Co", "Co", "Co", "Co", "Co", "Co", "Co", "Co", "Co", "Co", "P", "P", "P", "P", "P", "In", "In", "In", "In", "In", "In", "In", "P", "In", "P", "In", "P", "P", "P", "P", "In", "In", "P", "In", "P", "In", "In", "P", "P", "In", "In", "In", "P", "P", "In", "In", "In", "In", "P", "P", "P", "P", "In", "In", "In", "In", "P", "P", "P", "P", "In", "In", "In", "In", "P", "P", "P", "P", "In", "In", "In", "In", "P", "P", "P", "P", "In", "In", "In", "In", "P", "P", "P", "P", "In", "In", "In", "In", "P", "P", "P", "P", "P", "P", "P", "P", "In", "In", "In", "In", "In", "In", "In", "In", "P", "P", "P", "P", "P", "P", "P", "P", "In", "In", "In", "In", "In", "In", "In", "In", "P", "P", "P", "P", "Al", "Al", "Al", "Al", "Al", "Al", "Al", "Al", "Al", "Al", "Al", "Al", "Co", "Co", "Co", "Co", "Co", "Co", "Co", "Co", "Co", "Co", "Co", "Co", "Al", "Al", "Al", "Al", "Al", "Al", "Al", "Al", "Al", "Al", "Al", "Al", "Co", "Co", "Co", "Co", "Co", "Co", "Co", "Co", "Co", "Co", "Co", "Co", "Al", "Al", "Al", "Al", "Al", "Al", "Al", "Al", "Al", "Al", "Al", "Al", "Co", "Co", "Co", "Co", "Co", "Co", "Co", "Co", "Co", "Co", "Co", "Co", "Al", "Al", "Al", "Al", "Al", "Al", "Al", "Al", "Al", "Al", "Al", "Al"], "cartesian_positions_angstrom": [[8.181, 5.318, -18.323], [4.009, 5.331, -18.296], [1.926, 7.327, -18.295], [1.918, 3.331, -18.273], [6.092, 7.319, -18.275], [6.097, 3.34, -18.252], [8.184, 9.289, -18.246], [1.918, 11.229, -18.234], [4.016, 9.268, -18.24], [4.013, 1.383, -18.225], [6.108, 11.231, -18.22], [8.182, 1.385, -18.221], [1.901, 5.332, -17.001], [6.122, 5.336, -16.956], [8.172, 7.327, -16.943], [4.017, 11.22, -16.855], [8.184, 11.234, -16.815], [8.162, 3.341, -16.814], [4.014, 7.338, -16.818], [4.009, 3.32, -16.799], [1.933, 9.284, -16.796], [1.914, 1.36, -16.776], [6.103, 9.257, -16.768], [6.103, 1.394, -16.744], [3.961, 5.339, -15.589], [8.279, 5.408, -15.564], [1.826, 7.21, -15.514], [1.883, 3.465, -15.51], [6.084, 3.573, -15.404], [6.182, 7.109, -15.405], [4.001, 1.266, -15.37], [4.034, 9.358, -15.348], [8.197, 1.331, -15.29], [8.215, 9.272, -15.277], [6.133, 11.191, -15.209], [1.916, 11.182, -15.197], [2.143, 5.333, -14.426], [8.179, 7.223, -14.371], [5.51, 5.358, -14.14], [4.02, 11.218, -14.123], [8.204, 11.216, -14.122], [5.915, 1.731, -13.7], [2.088, 1.758, -13.694], [2.163, 8.896, -13.613], [5.941, 8.938, -13.598], [8.129, 3.726, -13.591], [0.037, 5.979, -11.73], [4.409, 6.022, -11.682], [2.199, 7.433, -11.508], [8.257, 11.617, -11.468], [6.374, 7.649, -11.414], [4.084, 11.588, -11.403], [6.166, 1.254, -11.266], [2.017, 1.258, -11.262], [4.192, 4.492, -9.566], [8.338, 4.528, -9.49], [2.068, 3.046, -9.435], [6.274, 3.014, -9.407], [0.028, 10.257, -9.324], [2.086, 8.754, -9.339], [4.148, 10.229, -9.283], [6.27, 8.858, -9.23], [4.17, 5.855, -7.35], [2.1, 1.539, -7.341], [6.272, 1.503, -7.328], [8.348, 5.859, -7.318], [0.027, 0.033, -7.306], [4.169, 0.038, -7.295], [2.084, 7.314, -7.263], [6.26, 7.311, -7.244], [2.087, 2.952, -5.218], [2.087, 8.855, -5.218], [6.262, 2.952, -5.218], [6.262, 8.855, -5.218], [0.0, 10.331, -5.218], [0.0, 4.428, -5.218], [4.174, 10.331, -5.218], [4.174, 4.428, -5.218], [4.174, 5.904, -3.131], [4.174, 0.0, -3.131], [0.0, 5.904, -3.131], [0.0, 0.0, -3.131], [2.087, 1.476, -3.131], [2.087, 7.38, -3.131], [6.262, 1.476, -3.131], [6.262, 7.38, -3.131], [6.262, 8.855, -1.044], [6.262, 2.952, -1.044], [2.087, 8.855, -1.044], [2.087, 2.952, -1.044], [4.174, 4.428, -1.044], [4.174, 10.331, -1.044], [0.0, 4.428, -1.044], [0.0, 10.331, -1.044], [0.0, 0.0, 1.044], [0.0, 5.904, 1.044], [4.174, 0.0, 1.044], [4.174, 5.904, 1.044], [6.262, 7.38, 1.044], [6.262, 1.476, 1.044], [2.087, 7.38, 1.044], [2.087, 1.476, 1.044], [2.087, 2.952, 3.131], [2.087, 8.855, 3.131], [6.262, 2.952, 3.131], [6.262, 8.855, 3.131], [0.0, 10.331, 3.131], [0.0, 4.428, 3.131], [4.174, 10.331, 3.131], [4.174, 4.428, 3.131], [4.174, 5.904, 5.218], [4.174, 0.0, 5.218], [0.0, 5.904, 5.218], [0.0, 0.0, 5.218], [2.087, 1.476, 5.218], [2.087, 7.38, 5.218], [6.262, 1.476, 5.218], [6.262, 7.38, 5.218], [4.162, 10.314, 7.293], [8.336, 10.314, 7.293], [4.177, 4.411, 7.294], [0.003, 4.411, 7.294], [6.263, 2.94, 7.314], [2.074, 8.843, 7.313], [2.088, 2.94, 7.314], [6.248, 8.843, 7.314], [4.171, 11.813, 9.347], [8.346, 0.006, 9.347], [8.332, 5.909, 9.35], [4.158, 5.909, 9.349], [2.079, 7.375, 9.426], [6.252, 1.472, 9.427], [2.077, 1.473, 9.427], [6.253, 7.375, 9.426], [4.281, 10.307, 11.406], [0.107, 10.307, 11.406], [8.216, 4.405, 11.411], [4.042, 4.405, 11.411], [2.201, 8.826, 11.541], [6.376, 8.826, 11.54], [6.119, 2.924, 11.542], [1.945, 2.924, 11.543], [8.16, 11.62, 13.53], [3.985, 11.62, 13.529], [4.334, 5.719, 13.534], [0.161, 5.719, 13.533], [6.232, 7.47, 13.721], [2.058, 7.47, 13.722], [6.267, 1.568, 13.725], [2.092, 1.568, 13.726], [5.32, 8.487, 15.893], [1.145, 8.487, 15.893], [3.005, 2.587, 15.897], [7.179, 2.587, 15.897], [7.413, 10.5, 15.961], [3.239, 10.5, 15.961], [5.084, 4.597, 15.962], [0.91, 4.597, 15.962], [5.242, 0.667, 15.987], [1.068, 0.667, 15.987], [3.082, 6.567, 15.987], [7.257, 6.567, 15.987], [1.127, 10.477, 17.339], [5.302, 10.476, 17.339], [3.025, 4.574, 17.344], [7.2, 4.574, 17.343], [7.372, 8.529, 17.348], [3.198, 8.529, 17.348], [0.955, 2.628, 17.351], [5.129, 2.628, 17.351], [7.306, 0.663, 17.382], [3.132, 0.663, 17.382], [5.196, 6.566, 17.383], [1.021, 6.566, 17.383], [7.336, 10.491, 18.784], [3.162, 10.491, 18.784], [0.988, 4.589, 18.785], [5.163, 4.589, 18.786], [5.244, 8.526, 18.787], [1.07, 8.526, 18.787], [7.256, 2.622, 18.788], [3.082, 2.622, 18.788], [1.039, 0.649, 18.793], [5.213, 0.649, 18.793], [3.112, 6.555, 18.794], [7.286, 6.555, 18.793], [7.273, 4.589, 20.204], [3.1, 4.588, 20.205], [1.03, 6.556, 20.205], [7.312, 8.526, 20.202], [5.204, 6.556, 20.206], [3.138, 8.526, 20.203], [1.053, 10.487, 20.204], [7.297, 0.649, 20.204], [5.227, 10.487, 20.205], [3.123, 0.649, 20.205], [1.014, 2.625, 20.201], [5.189, 2.625, 20.202], [7.283, 2.621, 21.599], [3.109, 2.621, 21.6], [1.021, 4.593, 21.601], [7.291, 6.559, 21.603], [5.195, 4.593, 21.603], [3.117, 6.558, 21.605], [1.041, 8.52, 21.604], [7.303, 10.488, 21.601], [5.214, 8.52, 21.606], [3.129, 10.488, 21.603], [1.032, 0.651, 21.597], [5.207, 0.651, 21.599], [7.288, 4.598, 23.008], [3.116, 4.595, 23.012], [1.031, 6.558, 23.012], [7.297, 8.518, 23.015], [5.208, 6.558, 23.017], [3.126, 8.519, 23.018], [1.037, 10.479, 23.005], [7.293, 0.648, 22.997], [5.211, 10.48, 23.011], [3.121, 0.65, 22.999], [1.028, 2.63, 22.999], [5.201, 2.63, 23.004], [7.29, 2.632, 24.392], [3.116, 2.628, 24.407], [1.031, 4.603, 24.416], [7.291, 6.564, 24.427], [5.204, 4.603, 24.426], [3.121, 6.558, 24.428], [1.034, 8.511, 24.429], [7.293, 10.474, 24.412], [5.206, 8.513, 24.439], [3.119, 10.482, 24.422], [1.035, 0.649, 24.38], [5.2, 0.649, 24.39]]}, "structure_relaxed_in_r2scan": {"lattice_angstrom": [[8.349, 0.0, 0.0], [0.0, 11.807, 0.0], [-0.894, -4.663, 44.069]], "species": ["Co", "Co", "Co", "Co", "Co", "Co", "Co", "Co", "Co", "Co", "Co", "Co", "Al", "Al", "Al", "Al", "Al", "Al", "Al", "Al", "Al", "Al", "Al", "Al", "Co", "Co", "Co", "Co", "Co", "Co", "Co", "Co", "Co", "Co", "Co", "Co", "P", "P", "P", "P", "P", "In", "In", "In", "In", "In", "In", "In", "P", "In", "P", "In", "P", "P", "P", "P", "In", "In", "P", "In", "P", "In", "In", "P", "P", "In", "In", "In", "P", "P", "In", "In", "In", "In", "P", "P", "P", "P", "In", "In", "In", "In", "P", "P", "P", "P", "In", "In", "In", "In", "P", "P", "P", "P", "In", "In", "In", "In", "P", "P", "P", "P", "In", "In", "In", "In", "P", "P", "P", "P", "In", "In", "In", "In", "P", "P", "P", "P", "P", "P", "P", "P", "In", "In", "In", "In", "In", "In", "In", "In", "P", "P", "P", "P", "P", "P", "P", "P", "In", "In", "In", "In", "In", "In", "In", "In", "P", "P", "P", "P", "Al", "Al", "Al", "Al", "Al", "Al", "Al", "Al", "Al", "Al", "Al", "Al", "Co", "Co", "Co", "Co", "Co", "Co", "Co", "Co", "Co", "Co", "Co", "Co", "Al", "Al", "Al", "Al", "Al", "Al", "Al", "Al", "Al", "Al", "Al", "Al", "Co", "Co", "Co", "Co", "Co", "Co", "Co", "Co", "Co", "Co", "Co", "Co", "Al", "Al", "Al", "Al", "Al", "Al", "Al", "Al", "Al", "Al", "Al", "Al", "Co", "Co", "Co", "Co", "Co", "Co", "Co", "Co", "Co", "Co", "Co", "Co", "Al", "Al", "Al", "Al", "Al", "Al", "Al", "Al", "Al", "Al", "Al", "Al"], "cartesian_positions_angstrom": [[8.19, 5.308, -18.328], [4.011, 5.316, -18.307], [1.925, 7.313, -18.29], [1.92, 3.315, -18.281], [6.1, 7.307, -18.269], [6.102, 3.323, -18.255], [8.184, 9.274, -18.241], [1.92, 11.216, -18.224], [4.018, 9.257, -18.233], [4.019, 1.364, -18.225], [6.109, 11.219, -18.207], [8.183, 1.366, -18.216], [1.924, 5.314, -17.0], [6.131, 5.317, -16.97], [8.176, 7.316, -16.928], [4.019, 11.205, -16.84], [8.187, 11.215, -16.799], [8.164, 3.326, -16.82], [4.015, 7.323, -16.816], [4.016, 3.306, -16.812], [1.931, 9.262, -16.79], [1.917, 1.35, -16.784], [6.102, 9.233, -16.761], [6.108, 1.391, -16.741], [3.973, 5.318, -15.617], [8.312, 5.386, -15.6], [1.814, 7.164, -15.51], [1.873, 3.443, -15.535], [6.106, 3.595, -15.393], [6.172, 7.04, -15.404], [4.001, 1.25, -15.387], [4.025, 9.352, -15.357], [8.202, 1.32, -15.3], [8.208, 9.267, -15.285], [6.124, 11.185, -15.229], [1.918, 11.182, -15.225], [2.176, 5.289, -14.386], [8.179, 7.189, -14.357], [5.45, 5.324, -14.105], [4.018, 11.197, -14.11], [8.209, 11.191, -14.113], [5.93, 1.716, -13.736], [2.104, 1.754, -13.716], [2.133, 8.894, -13.65], [5.96, 8.917, -13.643], [8.159, 3.758, -13.576], [0.024, 6.021, -11.753], [4.374, 6.036, -11.699], [2.185, 7.486, -11.51], [8.254, 11.633, -11.469], [6.338, 7.673, -11.427], [4.084, 11.599, -11.395], [6.16, 1.275, -11.292], [2.014, 1.272, -11.28], [4.184, 4.509, -9.568], [8.335, 4.554, -9.501], [2.058, 3.066, -9.445], [6.274, 3.038, -9.42], [0.018, 10.271, -9.316], [2.079, 8.775, -9.324], [4.141, 10.246, -9.263], [6.261, 8.873, -9.233], [4.17, 5.859, -7.355], [2.093, 1.552, -7.344], [6.27, 1.519, -7.335], [8.345, 5.86, -7.319], [0.023, 0.044, -7.306], [4.167, 0.056, -7.292], [2.081, 7.318, -7.256], [6.257, 7.319, -7.246], [2.087, 2.952, -5.218], [2.087, 8.855, -5.218], [6.262, 2.952, -5.218], [6.262, 8.855, -5.218], [0.0, 10.331, -5.218], [0.0, 4.428, -5.218], [4.174, 10.331, -5.218], [4.174, 4.428, -5.218], [4.174, 5.904, -3.131], [4.174, 0.0, -3.131], [0.0, 5.904, -3.131], [0.0, 0.0, -3.131], [2.087, 1.476, -3.131], [2.087, 7.38, -3.131], [6.262, 1.476, -3.131], [6.262, 7.38, -3.131], [6.262, 8.855, -1.044], [6.262, 2.952, -1.044], [2.087, 8.855, -1.044], [2.087, 2.952, -1.044], [4.174, 4.428, -1.044], [4.174, 10.331, -1.044], [0.0, 4.428, -1.044], [0.0, 10.331, -1.044], [0.0, 0.0, 1.044], [0.0, 5.904, 1.044], [4.174, 0.0, 1.044], [4.174, 5.904, 1.044], [6.262, 7.38, 1.044], [6.262, 1.476, 1.044], [2.087, 7.38, 1.044], [2.087, 1.476, 1.044], [2.087, 2.952, 3.131], [2.087, 8.855, 3.131], [6.262, 2.952, 3.131], [6.262, 8.855, 3.131], [0.0, 10.331, 3.131], [0.0, 4.428, 3.131], [4.174, 10.331, 3.131], [4.174, 4.428, 3.131], [4.174, 5.904, 5.218], [4.174, 0.0, 5.218], [0.0, 5.904, 5.218], [0.0, 0.0, 5.218], [2.087, 1.476, 5.218], [2.087, 7.38, 5.218], [6.262, 1.476, 5.218], [6.262, 7.38, 5.218], [4.16, 10.318, 7.287], [8.334, 10.318, 7.287], [4.179, 4.414, 7.287], [0.005, 4.414, 7.287], [6.266, 2.942, 7.318], [2.073, 8.846, 7.318], [2.091, 2.942, 7.318], [6.248, 8.845, 7.318], [4.17, 11.809, 9.347], [8.344, 0.002, 9.347], [8.337, 5.904, 9.348], [4.162, 5.904, 9.348], [2.081, 7.375, 9.425], [6.251, 1.472, 9.426], [2.076, 1.472, 9.426], [6.256, 7.374, 9.425], [4.283, 10.304, 11.396], [0.108, 10.304, 11.397], [8.218, 4.401, 11.398], [4.043, 4.402, 11.399], [2.205, 8.821, 11.548], [6.38, 8.82, 11.548], [6.12, 2.918, 11.55], [1.946, 2.917, 11.55], [8.068, 11.571, 13.539], [3.896, 11.571, 13.54], [4.426, 5.674, 13.54], [0.254, 5.671, 13.54], [6.233, 7.519, 13.78], [2.059, 7.52, 13.78], [6.269, 1.619, 13.782], [2.094, 1.616, 13.782], [5.324, 8.492, 15.922], [1.15, 8.492, 15.922], [3.001, 2.589, 15.922], [7.176, 2.588, 15.922], [7.422, 10.497, 15.969], [3.248, 10.496, 15.97], [5.076, 4.593, 15.969], [0.902, 4.592, 15.969], [5.235, 0.666, 16.006], [1.061, 0.667, 16.005], [3.09, 6.569, 16.006], [7.264, 6.569, 16.004], [1.143, 10.472, 17.338], [5.318, 10.472, 17.34], [3.007, 4.569, 17.339], [7.181, 4.569, 17.338], [7.384, 8.536, 17.36], [3.21, 8.535, 17.361], [0.941, 2.633, 17.361], [5.116, 2.633, 17.362], [7.307, 0.661, 17.386], [3.133, 0.661, 17.386], [5.193, 6.565, 17.385], [1.018, 6.565, 17.386], [7.342, 10.494, 18.79], [3.167, 10.493, 18.789], [0.983, 4.592, 18.789], [5.158, 4.592, 18.79], [5.247, 8.523, 18.793], [1.073, 8.523, 18.792], [7.252, 2.621, 18.792], [3.078, 2.621, 18.792], [1.04, 0.649, 18.795], [5.214, 0.649, 18.796], [3.11, 6.553, 18.796], [7.285, 6.553, 18.796], [7.27, 4.588, 20.204], [3.097, 4.588, 20.206], [1.028, 6.555, 20.21], [7.312, 8.525, 20.205], [5.202, 6.555, 20.211], [3.139, 8.525, 20.206], [1.054, 10.484, 20.203], [7.297, 0.65, 20.207], [5.228, 10.484, 20.206], [3.124, 0.65, 20.207], [1.012, 2.626, 20.201], [5.186, 2.627, 20.203], [7.284, 2.622, 21.6], [3.109, 2.621, 21.602], [1.02, 4.593, 21.603], [7.291, 6.557, 21.606], [5.195, 4.594, 21.606], [3.117, 6.556, 21.608], [1.041, 8.518, 21.606], [7.304, 10.487, 21.604], [5.215, 8.518, 21.609], [3.129, 10.487, 21.605], [1.033, 0.651, 21.596], [5.208, 0.652, 21.599], [7.287, 4.598, 23.008], [3.115, 4.594, 23.014], [1.032, 6.557, 23.016], [7.296, 8.517, 23.015], [5.205, 6.557, 23.02], [3.125, 8.517, 23.018], [1.036, 10.478, 23.001], [7.293, 0.649, 22.994], [5.21, 10.478, 23.009], [3.122, 0.649, 22.994], [1.028, 2.631, 22.997], [5.2, 2.631, 23.004], [7.291, 2.634, 24.392], [3.117, 2.627, 24.41], [1.029, 4.603, 24.42], [7.291, 6.561, 24.431], [5.205, 4.604, 24.43], [3.121, 6.555, 24.431], [1.034, 8.508, 24.428], [7.295, 10.474, 24.412], [5.209, 8.509, 24.439], [3.119, 10.481, 24.419], [1.038, 0.649, 24.374], [5.201, 0.65, 24.385]]}}], "notes_on_the_results": {"notes": ["in cell 1 the two interfaces together are rich in the semiconductor's anions, as the search could choose among a face's endings and add atoms; a real contact with fewer to draw on could have another barrier", "in 1 of its 4 cells the two crystals have mixed, so the interface isn't abrupt: the barrier there is that of the mixed layer found, and not of the contact's own crystal and face, and the interface energy includes the heat of that reaction, as far as this thin cell and short search let it go", "the search could add or remove atoms at the chemical potentials given, as if from a reservoir, and the interface energy includes what that gained; had the two crystals been their only source, with pure elements left over, the same cells would give 1.57 J/m², or less if those elements reacted in turn"]}, "run_times": ["structure search with the learned potential PET-MAD, 8 runs (108 to 234 atoms): 579 to 1,387 s each on 16 vCPUs (AMD EPYC).", "r²SCAN relaxation in our DFT code, 3 runs (109 to 224 atoms): 124 to 536 s each on 16 vCPUs (AMD EPYC, Intel Xeon).", "r²SCAN single point in our DFT code (109 atoms): 398 s on 16 vCPUs (AMD EPYC).", "r²SCAN single point in our DFT code, 2 runs (224 to 234 atoms): 204 to 251 s each on 60 vCPUs (AMD EPYC).", "r²SCAN single point in our DFT code (152 atoms): 155 s on 16 vCPUs (AMD EPYC).", "r²SCAN relaxation in our DFT code (234 atoms): 131 s on 60 vCPUs (AMD EPYC)."]}